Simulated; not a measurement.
{"formula": "Mg3Bi2", "space_group": "P-3m1", "property": "point defect", "of": {"defect": "Al on Mg's site", "site": ["Mg", "2d", "1/3", "2/3", 0.3711]}, "method": {"name": "r²SCAN+rVV10 supercell at one k-point, searched from several starting structures in PBEsol, corrected for its size, and set against HSE06's band edges", "program": "VASP 6.6.1, with our DFT code for the band edges and the permittivity, and pydefect 0.10.1 for the correction"}, "notes": ["Only the nearest neighbours are listed, so longer bonds may be left out.", "The remaining notes are on the crystal's structure and ground state.", "Without spin–orbit coupling, the gap in r²SCAN+rVV10 of a compound of Pb, Bi or Po can be far wider than the real one, as it is in PbTe and Bi₂Te₃.", "With spin–orbit coupling a gap in r²SCAN+rVV10 is usually too narrow, so it needn't be nearer the real one than the gap without."], "caution": "Some of these results are doubtful; see the notes after them.", "values": {"host_band_gap_eV": 0.24, "stable_charges": [1, 0], "transition_levels": [{"charges": "+1/0", "above_valence_band_eV": 0.24, "below_conduction_band_eV": 0.0, "kind": "shallow donor"}], "formation_energy_with_fermi_level_at_valence_band_top_eV": {"+1": 0.21, "0": 0.45}, "formation_energy_with_fermi_level_in_mid_gap_eV": 0.33, "growth_for_these_energies": {"favours_the_defect": "most", "chemical_potentials_from_elements_at_0_K_eV": {"Al": 0.0, "Mg": -0.52}, "in_equilibrium_with": ["elemental Al", "elemental Bi"]}}, "structure": {"cell": {"a": 4.647, "c": 7.373}, "sites": [["Mg", "1a", 0, 0, 0], ["Mg", "2d", "1/3", "2/3", 0.3711], ["Bi", "2d", "1/3", "2/3", 0.7773]], "relaxed_in": "r²SCAN+rVV10", "starting_structure": "a calculated one from the Materials Project"}, "ground_state": {"method": "r²SCAN+rVV10", "program": "our DFT code", "energy_above_hull_meV_per_atom": 0, "magnetic_order": "none"}, "notes_on_the_results": {"notes": ["Charges from +1 to −1 were calculated, in a supercell of 50 atoms whose images lie 10.9 Å apart. There, at one mean-value k-point, away from Γ, VASP relaxed twelve defect structures with PBEsol, and then, with r²SCAN+rVV10, the best at each charge that the defect held. A relaxation stops, often at its first step in the second functional, once it is predicted to gain under 4 meV more in the first or 8 meV in the second, and that gain is counted. One that runs out of steps may have up to 50 meV left. The size correction (after Kumagai and Oba) uses a static permittivity of 27 to 31 by axis, from our DFT code's perturbation theory with r²SCAN. That functional gives this crystal a direct gap of only 0.47 eV, so the permittivity is a rough one, from a coarse k-mesh that avoids the points of high symmetry. Of two sites it is on the one that is lowest at a charge of +1, by 0.53 eV in PBEsol. Its other charges were started only there, and on another site its levels may differ.", "Aligned by the mean electrostatic potential, HSE06's valence-band top lies 0.14 eV below r²SCAN+rVV10's, and its conduction-band bottom 0.08 eV below r²SCAN+rVV10's, whose gap is 0.19 eV with the supercell's settings. Spin–orbit coupling is left out, and may narrow that gap by up to about 1 eV. Unless it is said below, a deep level stays put while those edges move, so its depth changes by that edge's shift.", "The level (+1/0) is shallow: no deeper state of its electron was found by a search that began in PBEsol, and a hydrogen-like model with a calculated band mass of 0.18 free-electron masses binds it by under 0.01 eV.", "At a charge of +1, it has 4 Bi at 2.81 to 2.86 Å and 3 Mg at 3.14 to 3.18 Å, where Mg had 4 Bi at 2.90 to 2.99 Å and 3 Mg at 3.29 Å.", "The remaining notes are on the crystal's structure and ground state.", "Spin–orbit coupling takes the ground state's density of states at the Fermi level from 0.00 to 0.03 per eV per atom."], "on_the_method": {"known_error": "Twenty donors' levels were 0.15 eV from measured ones on average, but the seven deeper than 0.1 eV were 0.4 off and the worst 1.4; formation energies were 0.5 eV off for Schottky and Frenkel pairs, nearly all in halides, and a like calculation of neutral oxygen vacancies was 0.8 eV off."}}, "run_times": {"this_property": ["Our DFT code, r²SCAN single point, 2 runs (5 atoms): 4 s (75 k-points) and 11 s (320 k-points) on 4 vCPUs (Intel Xeon).", "Our DFT code, r²SCAN single point with band energies, 4 runs (5 atoms, 240 k-points): from 4 s (bands at 4 k-points) to 10 s (bands at 118 k-points) on 4 vCPUs, summing to 24 s.", "Our DFT code, HSE06 single point with band energies, 4 runs (5 atoms, 144 k-points): from 16 s (bands at 2 k-points) to 49 s (bands at 4 k-points) on 16 vCPUs, summing to 2.3 min.", "Our DFT code, r²SCAN single point with band energies (5 atoms, 196 k-points, bands at 4 k-points): 6 s on 4 vCPUs (Intel Xeon).", "Our DFT code, r²SCAN DFPT permittivity and Born charges with their ground state (5 atoms, 75 k-points): 2.3 min on 4 vCPUs (Intel Xeon).", "Our DFT code, r²SCAN DFPT Γ-point phonons with their ground state (5 atoms, 75 k-points): 4.1 min on 4 vCPUs (Intel Xeon).", "pydefect, finite-size charge corrections, 11 runs: 2 to 3 s each on 4 vCPUs (AMD EPYC), summing to 27 s.", "Its runs, timed or not, include those on the perfect crystal, and any on an element, but not those behind its hull of competing phases."]}}